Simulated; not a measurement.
{"title": "Li dissolved in MoSi₂", "series": ["Guests in MoSi₂, between the sites", "Guests in MoSi₂, on the Mo site", "Guests in MoSi₂, on the Si site", "Li in silicides, between the sites", "Li in silicides, on a metal's site", "Li in silicides, on a non-metal's site"], "method": "Plane-wave PAW DFT in our DFT code, in a neutral periodic cell of the ideal crystal, of fixed size, at 0 K, with no zero-point energy or spin–orbit coupling. The learned potential PET-OMat-S 1.0 proposed starting structures, and gives none of the values. r²SCAN relaxed them with quicker settings: a 2×2×2 k-mesh, a smearing of 0.2 eV, coarser grids, larger cores for a host's late metals, and plane waves that fade out around 390 eV. r²SCAN's energies are single points at those structures, on a 5×5×5 mesh (interpolated from a coarser one) with that cutoff at 450 eV and a search for lower electronic and magnetic states, and are extrapolated from a smearing of 0.1 eV to none. PBEsol, RPBE and optB86b-vdW gave single points on the coarse mesh, with spin only where r²SCAN has moments and with those structures stretched to each one's own lattice, and take r²SCAN's correction for the mesh.", "definitions": "A solution energy is that of putting one guest atom in the crystal, and is positive where that costs energy. The guest comes from body-centred cubic Li. A removed host atom goes to a reservoir at either of two limits. Each is where the host meets that pure element (body-centred cubic Mo; diamond-cubic Si) or, if that comes first, where the other element's vacancies cost nothing. Each method has its own limits, which are named as in r²SCAN. These are outer bounds, which ignore antisites, the host's other compounds and any that the guest would form. A relaxation volume is by how much the defect would swell the crystal at a fixed shape (which the bulk modulus also assumes), from the cell's pressure. The strain energy is roughly what that swelling would take off the solution energy, and hasn't been taken off. A route's highest saddle includes the making of any vacancy, and so is its activation energy in equilibrium, along its easiest direction. Routes and sites that aren't listed aren't compared, and may be lower.", "known_errors": "These solution energies haven't been checked against measurements. Interstitials' barriers in compounds haven't been checked against measurements. In compounds, activation energies were on average 51% off the measured ones, and 9 of 10 were too high. That misses our mark for the values. In tests, a final mesh 1.6 times as dense moved 9 solution energies by 0.03 eV on average (0.9% of their size, and 0.06 eV at most). Cells of twice the size moved 15 solution energies by 0.05 eV on average (1.4% of their size, and 0.19 eV at most). VASP in our DFT code's place moved 9 solution energies by 0.01 eV on average (0.3% of their size, and 0.03 eV at most).", "doubts": ["Some of these results are doubtful; see the notes after them."], "host": {"name": "MoSi₂", "structure": "tetragonal MoSi₂ type", "space_group": "I4/mmm (139)", "r²SCAN lattice constants, Å": [3.202, 3.202, 7.819], "r²SCAN bulk modulus, GPa": 219, "supercell": "192 sites, at least 15.01 Å from their images", "formation energy, eV per atom": {"r²SCAN": -0.47, "PBEsol": -0.6, "RPBE": -0.46, "optB86b-vdW": -0.46}, "r²SCAN mean Bader charges, e": {"Mo": 0.15, "Si": -0.08}, "r²SCAN chemical potentials, in eV from the pure elements'": {"Mo-rich": {"Mo": 0.0, "Si": -0.71}, "Si-rich": {"Mo": -1.41, "Si": 0.0}}}, "sites": {"on the Mo site": {"solution energy, eV": {"against pure Mo": {"r²SCAN": 2.93, "PBEsol": 2.72, "RPBE": 2.59, "optB86b-vdW": 2.56}, "Mo-rich": {"r²SCAN": 2.93, "PBEsol": 2.72, "RPBE": 2.59, "optB86b-vdW": 2.56}, "Si-rich": {"r²SCAN": 1.52, "PBEsol": 0.91, "RPBE": 1.21, "optB86b-vdW": 1.18}}, "agreement": "r²SCAN, PBEsol, RPBE and optB86b-vdW put its value against pure Mo from 2.56 to 2.93 eV, a spread of 13% of r²SCAN's value.", "in r²SCAN": {"guest's nearest atoms' distances, Å": {"Si": [2.62, 2.62, 2.62, 2.62, 2.62, 2.62, 2.62, 2.62, 2.64, 2.64], "Mo": [3.19, 3.19, 3.19, 3.19]}, "guest's Bader charge, e": 0.84, "guest's Bader volume, Å³": 2.9, "guest's moment, μB": 0.0, "relaxation volume, Å³": 1.2, "those distances in the perfect crystal, Å": {"Si": [2.6, 2.6, 2.6, 2.6, 2.6, 2.6, 2.6, 2.6, 2.62, 2.62], "Mo": [3.2, 3.2, 3.2, 3.2]}, "guest's distance from the site, Å": 0.0, "largest move of a host atom, Å": 0.02, "strain energy of the fixed cell, eV": 0.0, "atoms around the guest (x y z from it, Å)": "Si 1.62 1.62 -1.28; Si -1.62 1.62 1.28; Si -1.62 1.62 -1.28; Si 1.62 -1.62 -1.28; Si 1.62 1.62 1.28; Si 1.62 -1.62 1.28; Si -1.62 -1.62 -1.28; Si -1.62 -1.62 1.28; Si 0.00 0.00 -2.64; Si 0.00 0.00 2.64; Mo -3.19 0.00 0.00; Mo 0.00 3.19 0.00; Mo 0.00 -3.19 0.00; Mo 3.19 0.00 0.00"}}, "on the Si site": {"in r²SCAN": {"guest's nearest atoms' distances, Å": {"Si": [2.49, 2.56, 2.56, 2.56, 2.56, 3.14, 3.14, 3.14, 3.14], "Mo": [2.67, 2.67, 2.67, 2.67, 2.7]}, "guest's Bader charge, e": 0.82, "guest's Bader volume, Å³": 2.8, "guest's moment, μB": 0.0, "relaxation volume, Å³": 0.2, "those distances in the perfect crystal, Å": {"Si": [2.58, 2.63, 2.63, 2.63, 2.63, 3.2, 3.2, 3.2, 3.2], "Mo": [2.6, 2.6, 2.6, 2.6, 2.62]}, "guest's distance from the site, Å": 0.01, "largest move of a host atom, Å": 0.08, "strain energy of the fixed cell, eV": 0.0, "atoms around the guest (x y z from it, Å)": "Si 0.00 0.00 -2.49; Si 1.55 1.55 1.33; Si 1.55 -1.55 1.33; Si -1.55 1.55 1.33; Si -1.55 -1.55 1.33; Mo 1.64 -1.64 -1.32; Mo 1.64 1.64 -1.32; Mo -1.64 1.64 -1.32; Mo -1.64 -1.64 -1.32; Mo 0.00 0.00 2.70; Si 3.14 0.00 0.00; Si 0.00 -3.14 0.00; Si 0.00 3.14 0.00; Si -3.14 0.00 0.00"}}, "added, as an interstitial": {"solution energy, eV": {"r²SCAN": 3.39, "PBEsol": 3.32, "RPBE": 3.31, "optB86b-vdW": 3.19}, "agreement": "r²SCAN, PBEsol, RPBE and optB86b-vdW put it from 3.19 to 3.39 eV, a spread of 6% of r²SCAN's value.", "in r²SCAN": {"form": "The guest lies off the sites, 1.73 Å from the nearest.", "guest's nearest atoms' distances, Å": {"Si": [2.02, 2.02, 2.02, 2.02], "Mo": [2.53, 2.53, 2.53, 2.53]}, "guest's Bader charge, e": 0.72, "guest's Bader volume, Å³": 2.1, "guest's moment, μB": 0.0, "relaxation volume, Å³": 10.9, "atoms around the guest (x y z from it, Å)": "Si 0.00 1.88 0.73; Si 1.88 0.00 -0.73; Si 0.00 -1.88 0.73; Si -1.88 0.00 -0.73; Mo 1.61 0.00 1.95; Mo -1.61 0.00 1.95; Mo 0.00 1.61 -1.95; Mo 0.00 -1.61 -1.95", "strain energy of the fixed cell, eV": 0.03}}}, "notes_on_the_results": {"doubts": ["In r²SCAN the guest and a vacancy on the Si sites still repel by 0.76 eV when 4.53 Å apart. If that comes from the cell's size, that site's solution, binding and activation energies are off by up to as much.", "The route as an interstitial has doubts, which its own record lists.", "The route by Si vacancies has doubts, which its own record lists."]}, "run_times": ["r²SCAN relaxation of the perfect supercell, in our DFT code (192 atoms): 129 s on 16 vCPUs (AMD EPYC).", "r²SCAN single points at the full cutoff, on the fine mesh with a search for lower electronic states, and on the coarse mesh, in our DFT code, 6 runs (192 to 193 atoms): 718 to 1,599 s each on 32 vCPUs (AMD EPYC).", "single points in PBEsol, RPBE, optB86b-vdW, in our DFT code, 4 runs (192 to 193 atoms): 216 to 1,830 s each on 8 vCPUs (AMD EPYC, Intel Xeon).", "relaxations of a reference crystal or molecule in each functional, in our DFT code, 8 runs (1 to 8 atoms): 5 to 59 s each on 8 vCPUs (AMD EPYC, Intel Xeon).", "a search for single sites' forms with the learned potential PET-OMat-S 1.0, which only proposes structures, 2 runs (192 atoms): 75 to 93 s each on 4 vCPUs (AMD EPYC).", "r²SCAN relaxations of one site, in our DFT code, 2 runs (192 atoms): 172 to 255 s each on 8 vCPUs (AMD EPYC, Intel Xeon).", "a search for forms and paths with the learned potential PET-OMat-S 1.0, which only proposes structures (193 atoms): 9,477 s on 8 vCPUs (Intel Xeon).", "a stretch of the search for the lowest path, which is many r²SCAN relaxations and elastic bands, in our DFT code, 11 runs (193 atoms): 1,654 to 7,491 s each on 16 vCPUs (AMD EPYC, AMD EPYC 9755, Intel Xeon)."]}